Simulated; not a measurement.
{"formula": "Na2HgPuO6", "space_group": "Pnnm", "property": "relaxed structure and formation energy", "method": {"name": "r²SCAN", "program": "dft", "known_error": "On compounds of Pa to Cm in our tests, with or without rVV10, it missed over 50 measured formation enthalpies by 0.07 to 0.08 eV per atom and 147 volumes by 2.2% on average."}, "notes": ["A learned potential took the relaxation's first steps, and DFT finished it. No distortion of lower symmetry was looked for, except any that an order of spins or orbitals brings, so the crystal may be unstable against one.", "The values with spin–orbit coupling rest on a further run, with no atom moved and the spins started along c. All the others leave it out. With Pa to Cm we haven't tested the coupling's effect on the formation energy against measurement, and it can differ much between functionals and between programs.", "The hull is built from a list of measured and predicted phases of these elements, in the same method. Most of those were relaxed by a learned potential and then loosely by DFT, which in a few left the potential's cell as it was.", "In our tests the cohesive energies of Th to Cm missed by up to 1 eV per atom.", "The density takes Pu's mass number as 244.", "A label such as O1 counts that element's sites, in the structure's order.", "Our list of phases has no other structure of this formula, so none was compared.", "A partly filled 5f shell has several states in r²SCAN, and a calculation can end in one that is up to 0.1 eV per atom above the lowest, with another gap and another ranking of the magnetic orders.", "The moments on plutonium are the spins alone, without the orbital moment, which opposes the spin and is usually as large or larger. The real moments on plutonium, and their order, may be quite different, or they may vanish.", "Plutonium has no stable isotope, so this crystal is radioactive.", "r²SCAN can give a metal moments that are too large, or that the real one lacks, and can choose the wrong order."], "caution": "Some of these results are doubtful; see the notes after them.", "values": {"formation_energy_eV_per_atom": -1.695, "energy_above_hull_meV_per_atom": 113, "cohesive_energy_eV_per_atom": 3.99, "band_gap_eV": 0.0, "states_at_fermi_level_per_eV_per_atom": 0.17, "unenhanced_sommerfeld_coefficient_mJ_per_K2_per_mol_of_atoms": 0.4, "density_g_per_cm3": 6.63, "volume_Å3_per_atom": 14.7, "magnetic_order": "ferromagnetic", "kind_of_order_is_decided_in_this_method": true, "net_moment_μB_per_formula_unit": 2.0, "formation_energy_with_spin_orbit_eV_per_atom": -1.761, "band_gap_with_spin_orbit_eV": 0.0, "states_at_fermi_level_with_spin_orbit_per_eV_per_atom": 0.42, "dimensions_of_bonding": 3, "is_polar": false, "nearest_neighbours_Å": {"Pu–O": 1.86, "Hg–O": 1.95, "Na–O": 2.34}, "neighbours": {"Na": "6 O (2 at 2.34, 2 at 2.42 and 2 at 2.44 Å) [NaO₆ octahedron, angles 72 to 118°]", "Hg": "2 O at 1.95 Å (180° apart)", "Pu": "6 O (4 at 1.86 and 2 at 2.25 Å) [PuO₆ octahedron, uneven bonds]", "O1": "1 Hg at 1.95 Å, 1 Pu at 2.25 Å and 2 Na at 2.44 Å", "O2": "1 Pu at 1.86 Å and 2 Na at 2.34 and 2.42 Å"}, "shortest_distances_of_other_pairs_Å": {"Na–Hg": 3.42, "Na–Pu": 3.45, "Na–Na": 3.68}, "lowest_mixture_of_other_formulas": [{"formula": "Na2PuO4", "space_group": "Pbam", "share_of_atoms": 0.7, "formation_energy_eV_per_atom": -2.465, "structure_is_by_analogy": true}, {"formula": "HgO", "space_group": "Pnma", "share_of_atoms": 0.2, "formation_energy_eV_per_atom": -0.403, "structure_is_from": "the Materials Project"}, {"formula": "O2", "space_group": "C2/m", "share_of_atoms": 0.1, "formation_energy_eV_per_atom": -0.028, "structure_is_from": "the Materials Project"}], "energy_above_that_mixture_meV_per_atom": 113}, "structure": {"cell": {"a": 5.77, "b": 5.829, "c": 8.74}, "sites": [["Na", "4e", 0, 0, 0.2895], ["Hg", "2c", 0, 0.5, 0], ["Pu", "2d", 0, 0.5, 0.5], ["O", "4g", 0.2867, 0.3233, 0], ["O", "8h", 0.1809, 0.3644, 0.3482]], "relaxed_in": "r²SCAN", "before_relaxation": {"source": "a calculated one from the Alexandria database", "space_group": "Pnnm", "cell": {"a": 5.723, "b": 5.811, "c": 9.362}, "sites": [["Na", "4e", 0, 0, 0.2948], ["Hg", "2c", 0, 0.5, 0], ["Pu", "2d", 0, 0.5, 0.5], ["O", "4g", 0.3022, 0.3224, 0], ["O", "8h", 0.1912, 0.3675, 0.357]]}}, "notes_on_the_results": {"notes": ["The states at the Fermi level are averaged over about 0.1 eV. Its bands overlap so little that this average may be what gives it most of them, so they and the Sommerfeld coefficient are only rough.", "Through its 6 O, Na shares edges with 1 Na and 2 Pu, and corners with 4 Na (Na–O–Na 122°) and 2 Pu. Through its 6 O, Pu shares edges with 4 Na, and corners with 4 Na. That count leaves out Hg.", "The formation energy is relative to bcc Na, solid Hg, distorted δ-Pu (not its usual form, antiferromagnetic in r²SCAN, unlike the real metal) and O₂ molecules.", "It has no gap, as the valence and conduction bands overlap, by at least 0.04 eV. r²SCAN puts the filled 5f levels of plutonium too high and the empty ones too low, which can close a gap, and then makes its magnetic order unreliable. Such salts are usually insulators, so the real crystal may well have a gap.", "With spin–orbit coupling it has no gap, as the valence and conduction bands, of both spins together, overlap by at least 0.14 eV. Without it there is none, as they overlap by at least 0.04 eV. The two overlaps come from different k-points, so a change in them needn't all be the coupling's."]}, "run_times": {"relaxation_and_ground_state": ["The learned potential PET-OMat, first guess at the structure, which DFT may not use (20 atoms): 11 s on 4 vCPUs (AMD EPYC).", "r²SCAN single point, 3 runs (20 atoms): from 23 s (96 k-points, light settings) to 51 s (36 k-points, spin-polarised) on 4 vCPUs (Intel Xeon), summing to 1.9 min.", "r²SCAN single point, 22 runs (spin-polarised): from 17 s (20 atoms, 96 k-points, light settings) to 37 min (80 atoms, 84 k-points) on 16 vCPUs, summing to 73 min.", "r²SCAN single point (80 atoms, 32 k-points, spin-polarised, light settings): 31 min on 32 vCPUs (Intel Xeon).", "r²SCAN relaxation, 4 runs: from 81 s (20 atoms, 150 k-points, 7 steps) to 45 min (80 atoms, 40 k-points, spin-polarised, 5 steps) on 16 vCPUs (Intel Xeon), summing to 60 min.", "r²SCAN single point with band energies, 6 runs (20 atoms, 294 k-points, spin-polarised): from 58 s (bands at 30 k-points) to 3.6 min (bands at 170 k-points) on 16 vCPUs (Intel Xeon), summing to 11 min.", "r²SCAN single point with density of states, 2 runs (20 atoms, 64 k-points, 512-point k-mesh for the density of states, spin-polarised): 42 to 47 s each on 16 vCPUs (Intel Xeon).", "r²SCAN+SOC single point with density of states (20 atoms, 64 k-points, 512-point k-mesh for the density of states): 7.6 min on 16 vCPUs (Intel Xeon).", "r²SCAN+SOC single point with band energies (20 atoms, 64 k-points, bands at 17 k-points): 3.5 min on 16 vCPUs (Intel Xeon).", "Together these used 58 vCPU-hours."]}}